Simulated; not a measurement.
{"formula": "SrPdAs", "space_group": "P6_3/mmc", "property": "plasma frequency and Fermi velocity", "method": {"name": "r²SCAN", "program": "The DFT code and BoltzTraP2 26.3.1", "known_error": "In our tests on 28 metals, its plasma frequencies missed the measured ones by 13% in the median and were mostly too high, most of all in the magnets Fe and FeSn, at 1.7 and 2.6 times the measured."}, "notes": ["BoltzTraP2 interpolated the bands from 728 irreducible k-points. The sums over the Fermi surface are at 300 K, without spin–orbit coupling. The plasma frequency is Drude's, unscreened. All electrons are taken to have one mean free path λ, which isn't calculated. Correlations that make electrons heavier are left out."], "values": {"plasma_frequency_eV": 4.66, "rms_fermi_velocity_1e5_m_per_s": 5.68, "resistivity_times_mean_free_path_1e-16_ohm_m2": 16.5, "lowest_plasma_frequency_eV": 1.04, "highest_plasma_frequency_eV": 5.66, "resistivity_times_mean_free_path_along_best_axis_1e-16_ohm_m2": 11.7, "resistivity_times_mean_free_path_along_worst_axis_1e-16_ohm_m2": 92.2}, "structure": {"cell": {"a": 4.288, "c": 8.937}, "sites": [["Sr", "2a", 0, 0, 0], ["Pd", "2c", "1/3", "2/3", 0.25], ["As", "2d", "1/3", "2/3", 0.75]], "relaxed_in": "r²SCAN", "starting_structure": "a calculated one from the Materials Project"}, "ground_state": {"method": "r²SCAN", "program": "dft", "energy_above_hull_meV_per_atom": 0, "magnetic_order": "none"}, "notes_on_the_results": {"notes": ["The plasma frequency is 5.66 eV in the ab plane and 1.04 along c, with a root mean square of 4.66.", "The resistivity times λ is 11.7 × 10⁻¹⁶ Ω m² in the ab plane and 92.2 along c, with a harmonic mean of 16.5."]}, "run_times": {"this_property": ["r²SCAN single point with band energies, 2 runs (6 atoms, 405 k-points): 7 s (bands at 64 k-points) and 11 s (bands at 135 k-points) on 4 vCPUs (AMD EPYC).", "r²SCAN single point with band energies, 5 runs (6 atoms, 405 k-points): from 5 s (bands at 288 k-points) to 15 s (bands at 728 k-points) on 16 vCPUs (AMD EPYC), summing to 38 s.", "BoltzTraP2, band interpolation and Boltzmann transport, 4 runs (6 atoms, 4 bands): from 6 s (64 irreducible k-points) to 10 s (288 irreducible k-points) on 4 vCPUs (Intel Xeon), summing to 30 s.", "Together these used 13 vCPU-minutes."]}}